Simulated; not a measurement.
{"formula": "HoZn2", "space_group": "Imma", "property": "electric field gradients and quadrupole couplings", "method": {"name": "r²SCAN", "program": "our DFT code", "known_error": "In our tests on 74 crystals, 83 quadrupole couplings of various elements lay typically 10% from the measured ones, and within 25% four times in five, though small ones can be far off."}, "notes": ["The gradients are for atoms at rest. Vzz is the tensor's principal value of largest size. A coupling is the size of eQVzz/h, for the isotope's tabulated quadrupole moment Q (Stone, IAEA, INDC(NDS)-0833, 2021).", "In our tests on five metals of lanthanides with 4f in the core, each relaxed in both codes, our DFT code's and VASP's gradients at atoms other than the lanthanide and Pt differed by up to a quarter, and small ones and their asymmetries by more.", "Any hyperfine field from the 4f moments of Ho is left out.", "The remaining notes are on the crystal's structure and ground state.", "Ho is calculated as trivalent, with its 4f electrons held in the core, so their moment and levels are left out. Its PAW file is pslibrary's, regenerated with an added f projector that was set by agreement with VASP."], "caution": "The crystal's structure or ground state is in some doubt; see the notes after the results.", "values": {"sites": {"Ho": {"Vzz_1e21_V_per_m2": null}, "Zn": {"Vzz_1e21_V_per_m2": 5.07, "asymmetry": 0.02, "Vzz_axis": "along b", "isotope": "67Zn", "quadrupole_coupling_size_MHz": 15.0, "highest_NQR_line_MHz": 4.49}}}, "structure": {"cell": {"a": 4.405, "b": 7.006, "c": 7.492}, "sites": [["Ho", "4e", 0, 0.25, 0.0281], ["Zn", "8h", 0, 0.0424, 0.666]], "relaxed_in": "r²SCAN", "starting_structure": "a measured one from the Crystallography Open Database"}, "ground_state": {"method": "r²SCAN", "program": "our DFT code", "energy_above_hull_meV_per_atom": 0, "magnetic_order_without_4f_moments": "none"}, "notes_on_the_results": {"notes": ["In 10²¹ V/m², Vzz comes out as −7.88 (asymmetry 0.73) at Ho. That isn't given as a value, since the 4f electrons are frozen as a round shell, which leaves out their own gradient.", "Among the atoms of Zn, Vzz lies along 2 different directions.", "The remaining notes are on the crystal's structure and ground state.", "Only estimates put some other structures of this formula higher, so one may still be lower. They rest partly on a stored DFT result in VASP's r²SCAN, shifted by a fit to the scale of our DFT code's r²SCAN, and partly on structures that a learned potential relaxed, and DFT didn't."]}, "run_times": {"this_property": ["Our DFT code, r²SCAN single point with electric field gradients, 2 runs (6 atoms): 8 s (2,048 k-points) and 11 s (3,600 k-points) on 16 vCPUs (AMD EPYC)."]}}